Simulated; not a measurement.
{"material": "amorphous SiO₂/largely crystalline HfO₂ with an oxide layer of 75% Sc and 25% Ge", "family": "dipole layers between amorphous silica and largely crystalline hafnia", "design": {"dopant": "Ge", "codopant": "Sc", "share": 75}, "added_cations_1e14_per_cm2": {"Ge": 1.81, "Sc": 5.44}, "method": "Learned potentials made this structure. NEP89 quenched the two films, and PET-MAD relaxed them, and then, with every mass set to 25 u, melted the middle of the stack at 5000 K, held it at 3200 K for 4.5 ps, cooled it to 1400 K in 9 ps and then to 100 K, and relaxed it. r²SCAN at 500 eV (PAW, Γ point, dipole correction) then relaxed it for up to 12 steps, towards 0.12 eV/Å. Atoms tagged 0 stayed where the potentials put them, and those tagged 2 moved as one body. The undoped stacks' and crystalline oxides' values were calculated beforehand in the DFT code, with the same PAW files. A threshold shift is the vacuum step of a blank, which is the same stack with a layer of HfO₂, less this stack's.", "check_against_measurements": "This method missed its check: for six elements, differences between mean shifts were 0.32 V off, where 0.25 was allowed and predicting no change gives 0.44. That supports a large change's direction, and not its size. The other quantities are unchecked. No measured shift was compared for Ge. Measured with Sc alone, in other stacks: −0.05 V for a whole film of its oxide, with fixed charge taken out (Adachi et al., ECS Transactions 11(4), 157, 2007).", "limits": "There is no silicon channel, gate metal or fixed charge, and the layer was put at the interface by hand. The potentials have no explicit long-range electrostatics. PET-MAD's energies favour large dipoles more than r²SCAN's do, so it probably exaggerates differences between layers. The slab's free faces can set its gap. The melt's height is fixed by an assumed volume for each oxide, which the added thickness mostly repeats.", "note": "This is one small glass. Its step scatters from glass to glass by 0.6 to 1.2 V, depending on the layer, so only the mean of many is a prediction. A state's shares are as the DFT code divides it among the atoms, and another division would give other shares.", "zero_of_the_shifts": "The blank only adds HfO₂ to HfO₂, which should shift nothing, yet its vacuum step lies 0.26 ± 0.05 V from that of the stack with no layer, for an unknown cause. So the zero of these shifts is unsure by about that much, and those from the blank were mostly more negative than the measured ones. This layer's mean shift is negative from the blank and positive from the stack with no layer, so the calculation doesn't show which way it moves a threshold.", "threshold_shift_of_all_cells_V": {"mean": -0.05, "standard_error": 0.074, "cells": 128, "mean_from_the_stack_with_no_layer": 0.215}, "r2SCAN": {"vacuum_step_hafnia_less_silica_eV": -1.271, "slab_gap_eV": 4.04, "highest_filled_state_shares": {"O": 0.96, "Si": 0.0, "Hf": 0.04, "Sc": 0.0, "Ge": 0.0}, "lowest_empty_state_shares": {"O": 0.42, "Si": 0.02, "Hf": 0.27, "Sc": 0.21, "Ge": 0.09}, "threshold_shift_V": -0.144, "largest_force_left_eV_per_angstrom": 0.094, "dopants": {"Ge": {"effective_coordination_number": 4.33, "oxygen_bond_angstrom": 1.804, "share_of_its_oxygens_on_Si": 0.22, "share_of_its_oxygens_on_Hf": 0.44}, "Sc": {"effective_coordination_number": 4.56, "oxygen_bond_angstrom": 2.053, "share_of_its_oxygens_on_Si": 0.42, "share_of_its_oxygens_on_Hf": 0.54}}, "Si_O_Si_bridges": 43, "oxygens_on_one_Si": 10, "O_O_bonds": 0}, "structure_from_the_learned_potentials": {"cell_angstrom": [10.5, 10.5, 29.0], "elements": "O O O O O Si Si O Si Si Si O Si Si O O O Si O Si Si O O Si Si Si O O O O O Si O O O O O O O O Si O O O Si O O O O O O O O Si O O O Si Si O Si Si Si O Si O Si O O O O O Hf O O O Hf O Hf O O O O O O O Hf O O O Hf Hf O O O O Hf O O O O O O Hf Hf O Hf O Hf O O Hf O O Hf Hf O O Hf O Hf O Hf O Hf O Hf O O Hf O Hf O O Hf O O O O O O O Hf Hf O Sc Sc O O Ge Sc Sc O O O O Sc Ge O Sc O O O O O", "tags": "101011000000111100101101001100010011001110100001010111001011010010110110211222221212112212212221212111111112222111222112211211122212121221211211111111111111111111111", "positions_angstrom": [[0.604, 7.739, 11.439], [6.463, 9.793, 5.347], [8.375, 6.195, 12.155], [7.145, 3.904, 5.728], [6.094, 4.988, 12.617], [9.312, 0.705, 9.08], [5.062, 9.721, 6.185], [4.737, 3.018, 6.271], [2.286, 0.317, 6.265], [1.471, 7.931, 7.534], [6.609, 5.971, 8.62], [3.157, 4.156, 8.001], [1.405, 6.279, 11.489], [9.277, 4.828, 11.96], [1.27, 8.185, 9.111], [2.59, 6.386, 12.615], [5.326, 6.929, 8.246], [5.747, 4.28, 6.463], [3.26, 9.064, 12.201], [3.699, 2.698, 7.461], [0.565, 8.998, 10.305], [3.9, 4.207, 13.649], [3.79, 0.089, 5.629], [3.033, 5.588, 13.938], [8.681, 3.822, 6.296], [6.807, 9.943, 8.614], [9.727, 9.764, 9.76], [3.79, 0.804, 10.907], [4.597, 8.189, 6.076], [6.177, 4.528, 8.014], [0.676, 4.201, 8.64], [2.112, 0.265, 14.595], [8.748, 3.639, 7.916], [8.982, 10.395, 5.408], [0.349, 5.24, 12.13], [6.656, 5.955, 10.221], [1.889, 9.407, 6.976], [8.011, 6.479, 7.9], [9.864, 2.058, 9.798], [7.684, 0.79, 9.032], [2.142, 4.318, 9.267], [4.516, 2.015, 8.68], [4.22, 4.982, 16.755], [9.978, 0.842, 7.624], [9.97, 1.032, 6.008], [5.452, 10.163, 7.724], [8.366, 7.775, 5.585], [2.537, 3.043, 10.2], [2.732, 6.909, 7.282], [0.974, 9.615, 14.582], [0.962, 0.732, 5.401], [2.282, 0.925, 13.084], [1.393, 10.242, 10.879], [2.694, 0.008, 11.788], [9.45, 2.54, 5.649], [2.49, 1.681, 7.138], [6.12, 7.566, 12.358], [7.912, 9.303, 5.926], [3.969, 2.242, 10.223], [6.59, 9.168, 9.979], [9.066, 6.73, 6.64], [6.781, 6.197, 11.807], [4.341, 6.862, 6.936], [4.889, 5.607, 6.031], [5.206, 3.662, 12.728], [9.337, 5.275, 5.958], [9.75, 3.567, 9.18], [4.87, 3.155, 11.231], [0.046, 7.358, 6.97], [2.131, 5.692, 10.16], [9.142, 4.444, 10.387], [7.828, 9.237, 7.56], [9.66, 9.388, 22.113], [9.537, 5.902, 19.928], [4.205, 2.314, 20.084], [0.272, 0.638, 21.833], [6.991, 7.637, 23.204], [5.84, 2.387, 23.643], [4.4, 2.386, 22.123], [3.032, 9.379, 23.586], [9.605, 9.196, 19.979], [0.588, 5.888, 23.649], [5.98, 9.588, 15.995], [5.84, 5.891, 23.643], [3.491, 2.908, 17.868], [4.734, 2.192, 15.77], [6.992, 4.138, 23.209], [3.03, 5.882, 23.597], [2.032, 5.788, 19.047], [0.273, 4.136, 21.836], [9.657, 2.388, 22.116], [0.35, 4.732, 18.923], [2.995, 0.636, 21.638], [5.52, 4.136, 21.827], [3.031, 2.378, 23.602], [1.186, 0.761, 18.559], [9.658, 5.888, 22.112], [9.531, 3.112, 18.475], [0.588, 2.385, 23.653], [1.224, 4.016, 16.988], [1.804, 1.524, 15.67], [7.165, 3.441, 16.528], [3.906, 9.418, 19.825], [5.521, 2.264, 17.657], [8.195, 7.644, 19.494], [6.194, 3.606, 18.957], [0.339, 2.112, 17.136], [5.522, 7.634, 21.818], [4.403, 5.884, 22.122], [2.998, 7.624, 21.637], [8.279, 2.391, 23.581], [3.14, 7.481, 19.42], [9.736, 0.441, 16.933], [8.895, 8.464, 17.637], [1.74, 7.633, 23.222], [1.738, 4.133, 23.229], [8.248, 4.138, 21.624], [9.906, 6.288, 14.854], [3.372, 4.15, 19.485], [8.248, 0.642, 21.624], [6.989, 0.638, 23.206], [6.469, 6.685, 15.707], [5.409, 9.491, 18.022], [8.279, 9.388, 23.574], [0.069, 9.532, 18.337], [6.794, 0.631, 17.786], [2.985, 0.852, 19.501], [2.995, 4.125, 21.645], [0.589, 9.385, 23.65], [4.405, 9.384, 22.115], [8.587, 8.633, 15.122], [1.74, 0.634, 23.224], [7.573, 1.023, 14.935], [0.276, 7.638, 21.828], [7.829, 4.294, 18.178], [5.84, 9.388, 23.636], [8.28, 5.891, 23.576], [7.45, 6.26, 18.191], [8.25, 7.635, 21.621], [6.604, 8.743, 19.355], [1.552, 3.241, 19.56], [5.518, 0.638, 21.821], [5.5, 0.71, 14.646], [7.999, 10.141, 16.278], [9.693, 5.457, 17.207], [4.532, 8.503, 13.462], [7.174, 9.282, 11.831], [8.991, 9.278, 12.453], [4.218, 0.564, 17.968], [4.88, 6.493, 16.312], [3.112, 3.42, 15.987], [7.946, 2.99, 14.611], [3.653, 10.148, 14.804], [4.376, 7.675, 17.601], [3.907, 6.776, 14.716], [8.78, 3.727, 12.997], [10.047, 8.413, 13.753], [0.134, 4.881, 15.69], [1.595, 8.383, 18.492], [8.395, 6.926, 16.259], [6.01, 2.535, 13.548], [4.332, 5.911, 20.003], [1.852, 4.95, 14.844], [5.764, 10.071, 13.051], [9.846, 3.243, 15.521]]}, "structure_after_r2SCAN": {"cell_angstrom": [10.5, 10.5, 29.0], "elements": "O O O O O Si Si O Si Si Si O Si Si O O O Si O Si Si O O Si Si Si O O O O O Si O O O O O O O O Si O O O Si O O O O O O O O Si O O O Si Si O Si Si Si O Si O Si O O O O O Hf O O O Hf O Hf O O O O O O O Hf O O O Hf Hf O O O O Hf O O O O O O Hf Hf O Hf O Hf O O Hf O O Hf Hf O O Hf O Hf O Hf O Hf O Hf O O Hf O Hf O O Hf O O O O O O O Hf Hf O Sc Sc O O Ge Sc Sc O O O O Sc Ge O Sc O O O O O", "tags": "101011000000111100101101001100010011001110100001010111001011010010110110211222221212112212212221212111111112222111222112211211122212121221211211111111111111111111111", "positions_angstrom": [[0.78, 7.713, 11.465], [6.463, 9.793, 5.347], [8.545, 6.196, 12.122], [7.145, 3.904, 5.728], [6.318, 4.897, 12.567], [9.317, 0.701, 9.081], [5.062, 9.721, 6.185], [4.737, 3.018, 6.271], [2.286, 0.317, 6.265], [1.471, 7.931, 7.534], [6.609, 5.971, 8.62], [3.157, 4.156, 8.001], [1.577, 6.256, 11.455], [9.437, 4.823, 11.931], [1.244, 8.186, 9.109], [2.801, 6.28, 12.544], [5.326, 6.929, 8.246], [5.747, 4.28, 6.463], [3.386, 8.996, 12.088], [3.699, 2.698, 7.461], [0.583, 8.992, 10.338], [4.156, 4.094, 13.603], [3.79, 0.089, 5.629], [3.296, 5.488, 13.856], [8.681, 3.822, 6.296], [6.807, 9.943, 8.614], [9.748, 9.77, 9.77], [3.843, 0.786, 10.852], [4.597, 8.189, 6.076], [6.177, 4.528, 8.014], [0.676, 4.201, 8.64], [2.38, 0.126, 14.552], [8.748, 3.639, 7.916], [8.982, 10.395, 5.408], [0.518, 5.198, 12.045], [6.736, 5.941, 10.208], [1.889, 9.407, 6.976], [8.011, 6.479, 7.9], [9.868, 2.053, 9.798], [7.688, 0.785, 9.037], [2.155, 4.308, 9.26], [4.516, 2.015, 8.68], [4.512, 4.869, 16.643], [9.978, 0.842, 7.624], [9.97, 1.032, 6.008], [5.452, 10.163, 7.724], [8.366, 7.775, 5.585], [2.586, 3.068, 10.229], [2.732, 6.909, 7.282], [1.265, 9.452, 14.563], [0.962, 0.732, 5.401], [2.434, 0.823, 13.06], [1.444, 10.226, 10.877], [2.793, -0.057, 11.732], [9.45, 2.54, 5.649], [2.49, 1.681, 7.138], [6.303, 7.512, 12.33], [7.912, 9.303, 5.926], [4.011, 2.244, 10.222], [6.646, 9.121, 9.959], [9.066, 6.73, 6.64], [6.948, 6.144, 11.786], [4.341, 6.862, 6.936], [4.889, 5.607, 6.031], [5.453, 3.556, 12.671], [9.337, 5.275, 5.958], [9.758, 3.557, 9.17], [4.994, 3.1, 11.192], [0.046, 7.358, 6.97], [2.227, 5.717, 10.077], [9.185, 4.449, 10.374], [7.828, 9.237, 7.56], [10.104, 9.244, 21.941], [9.938, 5.768, 19.775], [4.628, 2.16, 19.913], [0.717, 0.494, 21.661], [7.435, 7.494, 23.032], [6.284, 2.244, 23.471], [4.844, 2.242, 21.951], [3.476, 9.236, 23.413], [10.049, 9.041, 19.803], [1.032, 5.745, 23.477], [6.308, 9.457, 15.869], [6.284, 5.748, 23.471], [3.866, 2.769, 17.725], [5.084, 2.073, 15.66], [7.436, 3.995, 23.037], [3.475, 5.739, 23.425], [2.43, 5.618, 18.975], [0.717, 3.993, 21.664], [10.101, 2.245, 21.944], [0.755, 4.564, 18.81], [3.439, 0.493, 21.466], [5.964, 3.992, 21.655], [3.476, 2.235, 23.43], [1.556, 0.552, 18.422], [10.103, 5.745, 21.94], [9.89, 2.964, 18.425], [1.032, 2.242, 23.481], [1.563, 3.859, 16.891], [2.136, 1.374, 15.63], [7.535, 3.296, 16.474], [4.306, 9.276, 19.666], [5.885, 2.135, 17.542], [8.596, 7.517, 19.335], [6.494, 3.531, 18.83], [0.698, 1.951, 17.112], [5.966, 7.491, 21.646], [4.847, 5.74, 21.95], [3.442, 7.48, 21.465], [8.723, 2.248, 23.409], [3.536, 7.334, 19.266], [10.07, 0.316, 16.813], [9.274, 8.296, 17.473], [2.184, 7.49, 23.05], [2.182, 3.989, 23.057], [8.692, 3.994, 21.452], [10.201, 6.134, 14.745], [3.81, 4.019, 19.325], [8.692, 0.498, 21.452], [7.433, 0.495, 23.034], [6.799, 6.479, 15.566], [5.766, 9.364, 17.908], [8.723, 9.245, 23.402], [0.466, 9.336, 18.134], [7.149, 0.497, 17.662], [3.351, 0.74, 19.352], [3.44, 3.982, 21.473], [1.033, 9.242, 23.478], [4.849, 9.241, 21.943], [8.862, 8.485, 14.991], [2.184, 0.49, 23.052], [7.896, 0.875, 14.804], [0.72, 7.495, 21.656], [8.19, 4.166, 18.139], [6.284, 9.244, 23.464], [8.724, 5.748, 23.404], [7.812, 6.118, 18.075], [8.694, 7.492, 21.449], [7.012, 8.618, 19.204], [1.965, 3.019, 19.385], [5.962, 0.494, 21.649], [5.822, 0.58, 14.544], [8.337, 10.007, 16.157], [10.049, 5.304, 17.111], [4.694, 8.452, 13.333], [7.404, 9.196, 11.754], [9.257, 9.206, 12.354], [4.572, 0.434, 17.824], [5.206, 6.357, 16.166], [3.432, 3.285, 15.869], [8.276, 2.853, 14.567], [3.936, 10.03, 14.684], [4.749, 7.553, 17.448], [4.197, 6.673, 14.599], [8.988, 3.719, 12.972], [10.312, 8.298, 13.642], [0.44, 4.728, 15.591], [1.988, 8.189, 18.319], [8.714, 6.76, 16.12], [6.286, 2.417, 13.436], [4.765, 5.783, 19.828], [2.131, 4.845, 14.765], [5.978, 9.995, 12.912], [10.179, 3.091, 15.416]]}, "run_times": ["melt and quench of 2 cells with the learned potential PET-MAD, 64 runs (165 atoms): 1,991 to 5,880 s each on 4 vCPUs (AMD EPYC, Intel Xeon).", "r²SCAN relaxation, 128 runs (165 atoms): 129 to 1,307 s each on 16 vCPUs (AMD EPYC, Intel Xeon).", "HSE06 single point, 4 runs (165 atoms): 437 to 1,139 s each on 16 vCPUs (AMD EPYC, Intel Xeon)."]}